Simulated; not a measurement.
{"formula": "Sr2La2MgRu3O12", "space_group": "P1", "property": "plasma frequency and Fermi velocity", "method": {"name": "r²SCAN", "program": "The DFT code and BoltzTraP2 26.3.1", "known_error": "In our tests on 28 metals, its plasma frequencies missed the measured ones by 13% in the median and were mostly too high, most of all in the magnets Fe and FeSn, at 1.7 and 2.6 times the measured."}, "notes": ["BoltzTraP2 interpolated the bands from 9257 irreducible k-points. The sums over the Fermi surface are at 300 K, without spin–orbit coupling. The plasma frequency is Drude's, unscreened. All electrons are taken to have one mean free path λ, which isn't calculated. Correlations that make electrons heavier are left out.", "These are the figures of the magnetic order that is given, and can change much with that order.", "The remaining notes are on the crystal's structure and ground state.", "Without a U, r²SCAN can turn an insulating oxide or halide with moments into a metal.", "r²SCAN can give a metal moments that are too large, or that the real one lacks, and can choose the wrong order."], "caution": "Some of these results are doubtful; see the notes after them.", "structure": {"cell": {"a": 5.585, "b": 5.58, "c": 7.867, "alpha": 90.11, "beta": 89.61, "gamma": 90.02}, "sites": [["Sr", "1a", 0, 0, 0], ["Sr", "1a", 0.4403, 0.5048, 0.4896], ["La", "1a", 0.5012, 0.5107, 0.0001], ["La", "1a", 0.9321, 0.0175, 0.4889], ["Mg", "1a", 0.4661, 0.0065, 0.2448], ["Ru", "1a", 0.4692, 0.0077, 0.7449], ["Ru", "1a", 0.9697, 0.5061, 0.2439], ["Ru", "1a", 0.9703, 0.508, 0.7451], ["O", "1a", 0.1763, 0.2154, 0.7057], ["O", "1a", 0.1796, 0.2284, 0.2808], ["O", "1a", 0.2482, 0.7156, 0.2084], ["O", "1a", 0.263, 0.7128, 0.784], ["O", "1a", 0.46, 0.0786, 0.9891], ["O", "1a", 0.4843, 0.9499, 0.5014], ["O", "1a", 0.6839, 0.2954, 0.7075], ["O", "1a", 0.6987, 0.2868, 0.2772], ["O", "1a", 0.755, 0.7918, 0.782], ["O", "1a", 0.7497, 0.7755, 0.2137], ["O", "1a", 0.9566, 0.4413, 0.9977], ["O", "1a", 0.9762, 0.5833, 0.4913]], "relaxed_in": "r²SCAN", "starting_structure": "a calculated one from the Materials Project"}, "values": {"plasma_frequency_eV": 0.36, "rms_fermi_velocity_1e5_m_per_s": 1.29, "resistivity_times_mean_free_path_1e-16_ohm_m2": 558, "lowest_plasma_frequency_eV": 0.17, "highest_plasma_frequency_eV": 0.56, "resistivity_times_mean_free_path_along_best_axis_1e-16_ohm_m2": 241, "resistivity_times_mean_free_path_along_worst_axis_1e-16_ohm_m2": null, "spin_polarisation_of_current_percent": -100}, "ground_state": {"method": "r²SCAN", "program": "dft", "energy_above_hull_meV_per_atom": 4, "magnetic_order": "ferromagnetic"}, "notes_on_the_results": {"notes": ["The plasma frequency is 0.56 eV at 3° from the normal to the ab plane, 0.20 at 10° from a and 0.17 at 10° from the normal to the ac plane, with a root mean square of 0.36.", "The resistivity times λ is 241 × 10⁻¹⁶ Ω m² at 4° from the normal to the ab plane, 1500 at 4° from a and 1800 along b, with a harmonic mean of 558. A product of over 999 isn't given as a value, since it is only rough, and the k-mesh's noise can make it far too low.", "The mean plasma frequency is 0.00 eV for the majority spin and 0.36 eV for the minority spin, which add in squares. In these sums the two spins have 0.00 and 0.04 states per eV and atom. With one relaxation time, the current's spin polarisation is 100%, in favour of the minority spin.", "A plasma frequency under 0.2 eV may be mostly the k-mesh's noise.", "In this method it has few carriers, whose number rests on a slight overlap of the bands, so these figures are only rough.", "The remaining notes are on the crystal's structure and ground state.", "Learned potentials relaxed some other structures of this formula and put them higher, and DFT didn't calculate them, so one may still be lower.", "The ground state leaves out spin–orbit coupling, which is strong on Ru, and can change or remove the moments, and with them the order and any gap."]}, "run_times": {"this_property": ["r²SCAN single point with band energies, 34 runs (20 atoms, 400 k-points, spin-polarised): from 2.2 min (bands at 320 k-points) to 5.2 min (bands at 514 k-points) on 16 vCPUs (AMD EPYC), summing to 1.8 h.", "BoltzTraP2, band interpolation and Boltzmann transport, 3 runs (20 atoms, 9 bands): from 3 s (148 irreducible k-points) to 6 s (1,156 irreducible k-points) on 4 vCPUs (Intel Xeon), summing to 12 s.", "BoltzTraP2, band interpolation and Boltzmann transport, 2 runs (20 atoms, 9 bands): 24 s (3,364 irreducible k-points) and 3.6 min (9,257 irreducible k-points) on 32 vCPUs (Intel Xeon).", "Together these used 31 vCPU-hours."]}}